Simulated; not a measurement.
{"formula": "Ba3GeO5", "space_group": "P4/ncc", "property": "lattice thermal conductivity", "of": {"temperature_K": 600}, "method": {"name": "the phonons' Boltzmann equation with three-phonon, four-phonon and isotope scattering, and wave-like tunnelling between branches, on forces from r²SCAN", "program": "The DFT code, phono3py 4.13 and FourPhonon 1.3, with our own scripts for the force constants", "known_error": "In our tests near 300 K, some in PBEsol, crystals that were too anharmonic for this method or had imaginary modes came out at 0.3 to 4 times the measured value."}, "notes": ["The crystal is taken as perfectly ordered, and any mixing of its elements on one kind of site, as in a solid solution, would usually lower the conductivity, and greatly if their masses differ widely.", "An element's sites are numbered in the order in which the structure lists them.", "Wavevectors q are in the reciprocal axes of the conventional cell.", "The remaining notes are on the crystal's structure and ground state.", "The gap in r²SCAN is typically 20 to 30% too narrow, by our tests."], "caution": "Some of these results are doubtful; see the notes after them.", "values": {"conductivity_W_per_m_K": null}, "structure": {"origin_choice": 2, "cell": {"a": 7.339, "c": 11.675}, "sites": [["Ba", "4c", 0.25, 0.25, -0.0009], ["Ba", "8f", 0.066, 0.934, 0.25], ["Ge", "4b", 0.75, 0.25, 0], ["O", "4c", 0.25, 0.25, 0.2752], ["O", "16g", 0.0985, 0.6356, 0.4074]], "relaxed_in": "r²SCAN", "starting_structure": "a calculated one from the Materials Project"}, "ground_state": {"method": "r²SCAN", "program": "dft", "energy_above_hull_meV_per_atom": 0, "magnetic_order": "none"}, "notes_on_the_results": {"notes": ["The conductivity isn't settled, since at 600 K the calculated widths of its phonons are on average 12.1% of their frequencies, and we trust this perturbation theory only up to 8%. Without four-phonon scattering, whose calculated rates are unsure once they are so high, the mean width would be 6.4%. The fitted force constants give no imaginary phonon.", "The solution itself came to 0.92 W/(m K), as a mean over directions. That and the figures below may be far off, and count as no values. In our tests, crystals that were too anharmonic mostly came out at 0.4 to 0.9 times their measured conductivities, but CuI at 4 times. The force constants were fitted to the forces in 40 randomly displaced supercells, with Born charges found by perturbation theory with r²SCAN.", "By direction, the solution came to 0.90 W/(m K) in the plane of a and b, and 0.95 along c.", "The heat capacity is 2.25 MJ/(m³ K). In displacements as large as classical thermal motion's, the cubic forces are 24% of the harmonic ones. The strongest bonds set that figure, which says little of a loosely held atom. Over all the modes, most of which carry little heat, the phonons' widths are on average 12.1% of their frequencies, and would be 6.4% without four-phonon scattering. Four-phonon collisions make 29% of the scattering of those that carry the heat.", "Half of the heat is carried by phonons below 44 cm⁻¹, and nine tenths below 321, in a spectrum that reaches 769 and whose widest gap runs from 412 to 689. Half is carried by free paths of over 2.8 nm, in modes that hold 0.97% of the heat capacity. Half is carried by phonons that are faster than 2.1 km/s, and half by those that live longer than 1.3 ps. These medians follow whichever modes still carry the heat, so more scattering can raise them.", "By frequency, in steps of 50 cm⁻¹ from zero, the shares of the heat are 56, 13, 5, 3, 4, 7, 5 and 4%, with 3% above 400. By branch, counted from the lowest at each wavevector, the first 6 carry 23, 19, 12, 3, 2 and 1%, and the other 102 together 40%.", "These are the 8 modes with the largest shares of the heat on this mesh of 147 wavevectors, each with its number of equivalent wavevectors, its frequency, speed and lifetime, and their joint share: branch 1 at q = (1/7, 0, 1/3), ×8, 25 cm⁻¹, 2.2 km/s, 5.5 ps, 4.8%; branch 2 at q = (1/7, 0, 0), ×4, 19 cm⁻¹, 2.8 km/s, 8.8 ps, 4.8%; branch 1 at q = (1/7, 0, 0), ×4, 15 cm⁻¹, 2.3 km/s, 13 ps, 4.6%; branch 2 at q = (1/7, 0, 1/3), ×8, 30 cm⁻¹, 2.4 km/s, 4.0 ps, 4.0%; branch 3 at q = (1/7, 0, 0), ×4, 26 cm⁻¹, 3.7 km/s, 3.9 ps, 3.8%; branch 3 at q = (0, 0, 1/3), ×2, 41 cm⁻¹, 3.8 km/s, 3.3 ps, 2.9%; branch 1 at q = (1/7, 1/7, 1/3), ×8, 27 cm⁻¹, 1.8 km/s, 4.8 ps, 2.3%; branch 2 at q = (1/7, 1/7, 0), ×4, 26 cm⁻¹, 2.8 km/s, 4.5 ps, 2.2%. The modes nearest Γ also stand for the longer waves that the mesh misses, so their shares, and those of the lowest frequencies, depend on the mesh. The four-phonon rates are sampled at random, so the lifetime and share of a mode that is scattered mostly that way can be far off.", "It would be 22% higher without four-phonon scattering, the same with one isotope of each element, and the same by relaxation times. Tunnelling between modes gives 58% of it, or 0.54 W/(m K), which is left out of the shares of the heat above. Our own correction for the longest sound waves, which phono3py's mesh samples poorly, gives 6% of the conductivity. In grains of 100 nm, whose walls scatter every phonon, it is 0.89 W/(m K), or 97% as much. Of the heat in those grains, tunnelling aside, half is carried below 48 cm⁻¹ and nine tenths below 326, and the lowest three branches carry 51%. With the bulk crystal's tunnelling, the conductivity within such a grain is 0.88 W/(m K) along a, 0.88 along b and 0.92 along c. Tunnelling isn't calculated again for the mean values without four-phonon scattering, with one isotope of each element and in grains, but is held at 0.54 W/(m K).", "By the fitted force constants, the lowest optical mode at Γ is 52 cm⁻¹, with 90% of its kinetic energy on Ba (55% on Ba1 and 35% on Ba2); and the lowest mode of the waves that double the cell, at Z, is 38 cm⁻¹, moving the atoms mostly perpendicular to c, with 76% of its kinetic energy on Ba (40% on Ba2 and 36% on Ba1), 13% on O (12% on O2) and 11% on Ge. Under 40 cm⁻¹ the fit can be off by tens of cm⁻¹, and can hide a weak instability.", "At 600 K its phonons are strongly damped. Heat then also shifts their frequencies, which is left out, and can change the value by a third or more.", "A separate calculation of its harmonic spectrum, by frozen waves, found no imaginary mode at its own wavevectors."]}, "run_times": {"this_property": ["Drawing of randomly displaced supercells: 3 s on 4 vCPUs (AMD EPYC).", "r²SCAN single point, 44 runs: from 12 s (108 atoms, 2 k-points) to 1.9 min (180 atoms, 6 k-points) on 16 vCPUs (AMD EPYC), summing to 21 min.", "r²SCAN DFPT permittivity and Born charges with their ground state (36 atoms, 18 k-points, further k-points of its own for the field's response): 46 s on 16 vCPUs (AMD EPYC).", "phono3py and FourPhonon, phonon Boltzmann transport with three-phonon scattering and randomly sampled four-phonon processes, after a fit of force constants to given forces (36 atoms, 147 three-phonon q-points): 3.2 min on 16 vCPUs (AMD EPYC).", "Together these used 6.6 vCPU-hours."]}}